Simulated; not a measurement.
{"series": "Metals through monolayer 1H-NbS₂ with two S vacancies, one in each face and as close as they can be", "what_changes": "the metal", "about": "These values are gathered from the members' own records, and the series may have further members that aren't given here. A pair of members is compared in the methods that have both. The methods disagree on it if two put it in opposite orders, each by more than any stated margin, and it's otherwise too close to tell if one is within that margin. Signs are counted likewise. A percentage is null where the mean size is within the margin. Agreement between methods doesn't show that they're right.", "quantities": [{"quantity": "the barrier for one neutral atom to pass through, from where it lands on the upper face (0 where it falls into the opening; a low one can hide a deep trap, as it leaves out the energy to get away), in eV", "methods_and_checks": ["Plane-wave PAW DFT in our DFT code, on a neutral, free-standing sheet. r²SCAN+rVV10 (in TaS₂ and NbS₂, rev-vdW-DF2) relaxed the minima and paths, which the learned potential PET-MAD-S 1.6 proposed, and the other functionals are single points at its structures. The barriers are unchecked, as we found no measured one for a metal's passage through a known opening. Against related measurements, mostly on supported sheets or bulk crystals, r²SCAN+rVV10 missed two of our marks. Taking a top under the free atom's energy plus 0.3 eV as passable, it gave 4 of 5 reported outcomes (3 of them inferred with DFT's help), but not the only one that was blocked, Au at bilayer silica. For K on graphene it gave a binding 46% (0.46 eV) stronger, and a height just over 7% lower, than those on graphite, against marks of 25% and 7%. It met our marks on 6 bond lengths in graphene's holes (1.2% off on average; 4 are EXAFS fits of N-doped carbon powders) and on adatoms' sites and magnetism (5 of 6 right, but not Co's site). The search can miss a lower path or minimum. A second one, with other random starts and twice the effort, moved 5 of 58 random cases' barriers by over 0.1 eV: one down by 0.4 eV (53%), and four up by 8 to 14%. Another learned potential led DFT to a barrier over 0.1 eV lower in 2 of 27 (by 4 to 5%), and to such a deeper minimum in 1 of 28 (by 7% of its binding). Cells about twice as large moved 10 barriers by 0.05 eV on average (1.5% of their mean, but 45% of the smallest), and their binding energies by up to 7%, though the cases that depend most on the k-mesh weren't among them. In 4 cases VASP, on the same structures, differed by up to 0.02 eV in the barrier (at most 8%) and up to 0.13 eV in the binding energy (29% of that one)."], "members": [{"member": "Li", "rev-vdW-DF2": 2.8, "r²SCAN+rVV10": 2.95, "RPBE": 2.58}, {"member": "Na", "note": "A trap lies on the path, out of which the atom has to climb about 3.3 eV in rev-vdW-DF2, more than the barrier from above.", "rev-vdW-DF2": 2.95, "r²SCAN+rVV10": 3.07, "RPBE": 2.84}, {"member": "Mg", "rev-vdW-DF2": 1.95, "RPBE": 1.78}, {"member": "Al", "rev-vdW-DF2": 1.68, "RPBE": 1.57}, {"member": "K", "rev-vdW-DF2": 4.02, "r²SCAN+rVV10": 4.16, "RPBE": 4.15}, {"member": "Ca", "note": "A trap lies on the path, out of which the atom has to climb about 3.2 eV in rev-vdW-DF2, more than the barrier from above.", "rev-vdW-DF2": 2.67, "r²SCAN+rVV10": 2.79, "RPBE": 2.56}, {"member": "Sc", "note": "A trap lies on the path, out of which the atom has to climb about 2.3 eV in rev-vdW-DF2, more than the barrier from above.", "rev-vdW-DF2": 1.79, "r²SCAN+rVV10": 1.75, "RPBE": 1.84}, {"member": "Ti", "note": "A trap lies on the path, out of which the atom has to climb about 2.0 eV in rev-vdW-DF2, more than the barrier from above.", "rev-vdW-DF2": 1.79, "r²SCAN+rVV10": 1.85, "RPBE": 1.67}, {"member": "V", "rev-vdW-DF2": 1.83, "r²SCAN+rVV10": 2.4, "RPBE": 2.09}, {"member": "Cr", "rev-vdW-DF2": 1.76, "r²SCAN+rVV10": 2.36, "RPBE": 2.01}, {"member": "Mn", "note": "In rev-vdW-DF2 the cell's moment is 4 μB at the upper landing and 2 at the top, so the barrier assumes that the spin changes freely on the way.", "rev-vdW-DF2": 1.8, "r²SCAN+rVV10": 2.65, "RPBE": 2.17}, {"member": "Fe", "note": "In rev-vdW-DF2 the cell's moment is 0 μB at the upper landing and 1 at the top, so the barrier assumes that the spin changes freely on the way.", "rev-vdW-DF2": 1.64, "r²SCAN+rVV10": 1.54, "RPBE": 1.74}, {"member": "Co", "rev-vdW-DF2": 1.32, "r²SCAN+rVV10": 1.5, "RPBE": 1.54}, {"member": "Ni", "rev-vdW-DF2": 0.97, "r²SCAN+rVV10": 0.98, "RPBE": 1.19}, {"member": "Cu", "rev-vdW-DF2": 1.22, "RPBE": 1.48}, {"member": "Zn", "rev-vdW-DF2": 1.76, "r²SCAN+rVV10": 1.77, "RPBE": 2.04}, {"member": "Ga", "rev-vdW-DF2": 1.38, "RPBE": 1.53}, {"member": "Sr", "note": "A trap lies on the path, out of which the atom has to climb about 4.0 eV in rev-vdW-DF2, more than the barrier from above.", "rev-vdW-DF2": 3.44, "r²SCAN+rVV10": 3.69, "RPBE": 3.53}, {"member": "Y", "rev-vdW-DF2": 2.08, "r²SCAN+rVV10": 2.11, "RPBE": 1.8}, {"member": "Zr", "rev-vdW-DF2": 1.79, "r²SCAN+rVV10": 1.9, "RPBE": 1.92}, {"member": "Nb", "note": "A trap lies on the path, out of which the atom has to climb about 1.9 eV in rev-vdW-DF2, more than the barrier from above.", "rev-vdW-DF2": 1.51, "r²SCAN+rVV10": 1.68, "RPBE": 1.47}, {"member": "Mo", "rev-vdW-DF2": 2.01, "r²SCAN+rVV10": 2.31, "RPBE": 2.1}, {"member": "Ru", "note": "In rev-vdW-DF2 the cell's moment is 0 μB at the upper landing and 1 at the top, so the barrier assumes that the spin changes freely on the way.", "r²SCAN+rVV10": 1.98, "RPBE": 2.11}, {"member": "Rh", "rev-vdW-DF2": 1.56, "r²SCAN+rVV10": 1.69, "RPBE": 1.76}, {"member": "Pd", "rev-vdW-DF2": 1.36, "r²SCAN+rVV10": 1.44, "RPBE": 1.59}, {"member": "Sn", "rev-vdW-DF2": 2.03, "r²SCAN+rVV10": 2.16, "RPBE": 2.11}, {"member": "Sb", "rev-vdW-DF2": 1.25, "r²SCAN+rVV10": 1.11, "RPBE": 1.49}, {"member": "Cs", "rev-vdW-DF2": 4.72, "r²SCAN+rVV10": 4.91, "RPBE": 5.05}, {"member": "Hf", "rev-vdW-DF2": 1.66, "r²SCAN+rVV10": 1.74, "RPBE": 1.55}, {"member": "W", "rev-vdW-DF2": 2.15, "r²SCAN+rVV10": 2.41, "RPBE": 2.15}, {"member": "Re", "rev-vdW-DF2": 2.04, "r²SCAN+rVV10": 2.31, "RPBE": 2.1}, {"member": "Ir", "note": "In rev-vdW-DF2 the opening holds the atom 2.2 eV more tightly than the perfect sheet does, so getting away costs more than passing.", "rev-vdW-DF2": 1.53, "r²SCAN+rVV10": 1.6, "RPBE": 1.7}, {"member": "Pt", "note": "In rev-vdW-DF2 the opening holds the atom 2.6 eV more tightly than the perfect sheet does, so getting away costs more than passing.", "rev-vdW-DF2": 1.18, "r²SCAN+rVV10": 1.21, "RPBE": 1.36}, {"member": "Au", "note": "In rev-vdW-DF2 the opening holds the atom 2.0 eV more tightly than the perfect sheet does, so getting away costs more than passing.", "rev-vdW-DF2": 1.36, "r²SCAN+rVV10": 1.38, "RPBE": 1.58}, {"member": "Pb", "rev-vdW-DF2": 2.47, "r²SCAN+rVV10": 2.56, "RPBE": 2.56}, {"member": "Bi", "rev-vdW-DF2": 2.1, "r²SCAN+rVV10": 1.98, "RPBE": 2.37}]}, {"quantity": "the atom's binding energy in the deepest minimum that was found at the opening with the sheet's atoms in their places, from the free atom (positive where it binds), in eV", "methods_and_checks": ["Plane-wave PAW DFT in our DFT code, on a neutral, free-standing sheet. r²SCAN+rVV10 (in TaS₂ and NbS₂, rev-vdW-DF2) relaxed the minima and paths, which the learned potential PET-MAD-S 1.6 proposed, and the other functionals are single points at its structures. The barriers are unchecked, as we found no measured one for a metal's passage through a known opening. Against related measurements, mostly on supported sheets or bulk crystals, r²SCAN+rVV10 missed two of our marks. Taking a top under the free atom's energy plus 0.3 eV as passable, it gave 4 of 5 reported outcomes (3 of them inferred with DFT's help), but not the only one that was blocked, Au at bilayer silica. For K on graphene it gave a binding 46% (0.46 eV) stronger, and a height just over 7% lower, than those on graphite, against marks of 25% and 7%. It met our marks on 6 bond lengths in graphene's holes (1.2% off on average; 4 are EXAFS fits of N-doped carbon powders) and on adatoms' sites and magnetism (5 of 6 right, but not Co's site). The search can miss a lower path or minimum. A second one, with other random starts and twice the effort, moved 5 of 58 random cases' barriers by over 0.1 eV: one down by 0.4 eV (53%), and four up by 8 to 14%. Another learned potential led DFT to a barrier over 0.1 eV lower in 2 of 27 (by 4 to 5%), and to such a deeper minimum in 1 of 28 (by 7% of its binding). Cells about twice as large moved 10 barriers by 0.05 eV on average (1.5% of their mean, but 45% of the smallest), and their binding energies by up to 7%, though the cases that depend most on the k-mesh weren't among them. In 4 cases VASP, on the same structures, differed by up to 0.02 eV in the barrier (at most 8%) and up to 0.13 eV in the binding energy (29% of that one)."], "members": [{"member": "Li", "note": "In rev-vdW-DF2 a minimum with an atom of the sheet out of its place lies 0.38 eV deeper. In rev-vdW-DF2 a minimum away from the opening lies 0.05 eV deeper.", "rev-vdW-DF2": 3.56, "r²SCAN+rVV10": 3.65, "RPBE": 3.29}, {"member": "Na", "note": "In rev-vdW-DF2 a minimum with an atom of the sheet out of its place lies 0.44 eV deeper.", "rev-vdW-DF2": 2.75, "r²SCAN+rVV10": 2.95, "RPBE": 2.49}, {"member": "Mg", "rev-vdW-DF2": 2.52, "r²SCAN+rVV10": 2.92, "RPBE": 2.19}, {"member": "Al", "rev-vdW-DF2": 3.89, "r²SCAN+rVV10": 4.18, "RPBE": 3.44}, {"member": "K", "note": "In rev-vdW-DF2 a minimum away from the opening lies 0.16 eV deeper.", "rev-vdW-DF2": 3.25, "r²SCAN+rVV10": 3.49, "RPBE": 2.91}, {"member": "Ca", "note": "In rev-vdW-DF2 a minimum with an atom of the sheet out of its place lies 0.53 eV deeper.", "rev-vdW-DF2": 4.49, "r²SCAN+rVV10": 4.96, "RPBE": 3.98}, {"member": "Sc", "note": "In rev-vdW-DF2 a minimum with an atom of the sheet out of its place lies 0.49 eV deeper. In rev-vdW-DF2 a minimum away from the opening lies 0.26 eV deeper.", "rev-vdW-DF2": 6.11, "r²SCAN+rVV10": 6.19, "RPBE": 5.47}, {"member": "Ti", "note": "In rev-vdW-DF2 a minimum with an atom of the sheet out of its place lies 0.24 eV deeper.", "rev-vdW-DF2": 6.25, "r²SCAN+rVV10": 5.75, "RPBE": 5.55}, {"member": "V", "note": "In rev-vdW-DF2 a minimum with an atom of the sheet out of its place lies 0.08 eV deeper. In rev-vdW-DF2 a minimum away from the opening lies 0.06 eV deeper. In its deepest minimum the guest has taken the site of one Nb, which it has pushed 1.7 Å away. That minimum still counts, as that atom keeps at least half of its bonds.", "rev-vdW-DF2": 5.34, "r²SCAN+rVV10": 4.76, "RPBE": 4.58}, {"member": "Cr", "note": "In rev-vdW-DF2 a minimum with an atom of the sheet out of its place lies 0.11 eV deeper.", "rev-vdW-DF2": 3.38, "r²SCAN+rVV10": 3.24, "RPBE": 2.75}, {"member": "Mn", "rev-vdW-DF2": 3.56, "r²SCAN+rVV10": 3.69, "RPBE": 3.02}, {"member": "Fe", "rev-vdW-DF2": 4.7, "r²SCAN+rVV10": 3.87, "RPBE": 3.68}, {"member": "Co", "rev-vdW-DF2": 5.05, "r²SCAN+rVV10": 4.39, "RPBE": 4.08}, {"member": "Ni", "rev-vdW-DF2": 4.91, "r²SCAN+rVV10": 4.55, "RPBE": 4.06}, {"member": "Cu", "rev-vdW-DF2": 3.51, "r²SCAN+rVV10": 3.83, "RPBE": 2.91}, {"member": "Zn", "rev-vdW-DF2": 1.53, "r²SCAN+rVV10": 1.86, "RPBE": 1.08}, {"member": "Ga", "rev-vdW-DF2": 3.06, "r²SCAN+rVV10": 3.28, "RPBE": 2.48}, {"member": "Sr", "note": "In rev-vdW-DF2 a minimum with an atom of the sheet out of its place lies 0.51 eV deeper. In rev-vdW-DF2 a minimum away from the opening lies 0.1 eV deeper.", "rev-vdW-DF2": 4.59, "r²SCAN+rVV10": 5.18, "RPBE": 4.08}, {"member": "Y", "note": "In rev-vdW-DF2 a minimum with an atom of the sheet out of its place lies 0.49 eV deeper.", "rev-vdW-DF2": 6.58, "r²SCAN+rVV10": 6.73, "RPBE": 5.88}, {"member": "Zr", "note": "In rev-vdW-DF2 a minimum with an atom of the sheet out of its place lies 0.61 eV deeper.", "rev-vdW-DF2": 7.47, "r²SCAN+rVV10": 7.09, "RPBE": 6.62}, {"member": "Nb", "note": "In rev-vdW-DF2 a minimum with an atom of the sheet out of its place lies 0.36 eV deeper.", "rev-vdW-DF2": 7.02, "r²SCAN+rVV10": 6.47, "RPBE": 6.01}, {"member": "Mo", "rev-vdW-DF2": 5.8, "r²SCAN+rVV10": 5.0, "RPBE": 4.67}, {"member": "Ru", "rev-vdW-DF2": 7.05, "r²SCAN+rVV10": 6.57, "RPBE": 5.8}, {"member": "Rh", "rev-vdW-DF2": 6.64, "r²SCAN+rVV10": 6.29, "RPBE": 5.45}, {"member": "Pd", "rev-vdW-DF2": 4.56, "r²SCAN+rVV10": 4.85, "RPBE": 3.55}, {"member": "Sn", "note": "In rev-vdW-DF2 a minimum with an atom of the sheet out of its place lies 0.57 eV deeper.", "rev-vdW-DF2": 4.02, "r²SCAN+rVV10": 3.98, "RPBE": 3.26}, {"member": "Sb", "rev-vdW-DF2": 3.35, "r²SCAN+rVV10": 3.03, "RPBE": 2.39}, {"member": "Cs", "note": "In rev-vdW-DF2 a minimum with an atom of the sheet out of its place lies 0.32 eV deeper.", "rev-vdW-DF2": 3.57, "r²SCAN+rVV10": 3.85, "RPBE": 3.09}, {"member": "Hf", "note": "In rev-vdW-DF2 a minimum with an atom of the sheet out of its place lies 0.11 eV deeper.", "rev-vdW-DF2": 7.27, "r²SCAN+rVV10": 7.37, "RPBE": 6.5}, {"member": "W", "rev-vdW-DF2": 7.2, "r²SCAN+rVV10": 6.65, "RPBE": 6.05}, {"member": "Re", "rev-vdW-DF2": 6.77, "r²SCAN+rVV10": 6.55, "RPBE": 5.7}, {"member": "Ir", "rev-vdW-DF2": 8.17, "r²SCAN+rVV10": 7.97, "RPBE": 6.89}, {"member": "Pt", "rev-vdW-DF2": 6.89, "r²SCAN+rVV10": 6.99, "RPBE": 5.72}, {"member": "Au", "rev-vdW-DF2": 4.03, "r²SCAN+rVV10": 4.35, "RPBE": 3.04}, {"member": "Pb", "note": "In rev-vdW-DF2 a minimum with an atom of the sheet out of its place lies 0.53 eV deeper.", "rev-vdW-DF2": 4.04, "r²SCAN+rVV10": 3.98, "RPBE": 3.25}, {"member": "Bi", "rev-vdW-DF2": 3.4, "r²SCAN+rVV10": 2.99, "RPBE": 2.41}]}]}